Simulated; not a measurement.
{"formula": "EuAl2Cl8", "space_group": "P2/c", "property": "one free layer's structure and bands, and the energy to peel it off the crystal", "method": {"name": "r²SCAN+rVV10, with HSE06 for the gap that is marked so", "program": "our DFT code", "known_error": "Layers with moments or a Hubbard U are all but untested against measurement, and in our tests of r²SCAN+rVV10 on others its exfoliation energies lay within the wide scatter of measurements for three crystals and 35% under the one measurement for a fourth, the gaps of 11 monolayers were on average a fifth narrower than tunnelling spectra give on a substrate (which itself narrows them), and the ionisation energies of three dichalcogenides were within 0.15 eV of the usual values on a substrate, so that with the narrow gaps their affinities came out 0.4 to 0.6 eV too large, while wide-gap BN's ionisation energy was 1.5 eV too small. Those tests were all without HSE06."}, "notes": ["Energies are for each Å² that the layer has in the crystal.", "X lies along the layer's a, and Y along its b.", "The layer's values leave out spin–orbit coupling.", "The free layer keeps the order of spins that it has within the crystal, and no other was tried.", "The shortest contact between the crystal's layers is Cl–Cl.", "The layer was relaxed with about 14 Å of vacuum between its images, keeping its symmetry, and wasn't tested for distortions or unstable vibrations. Its cell is converged to about 0.3% by its stress, with any steps made between relaxations in fixed cells.", "The space group and the ground state are the bulk crystal's, as are the sizes of the errors in the later notes, though their warnings about the method hold for the layer too.", "The remaining notes are on the crystal's structure and ground state.", "r²SCAN can make the volume of a compound of divalent Eu 5% too small.", "r²SCAN puts europium's filled 4f states too high, so the real gap may be much wider than r²SCAN's.", "r²SCAN+rVV10 can choose the wrong magnetic order, or give one to a crystal that really has none."], "caution": "Some of these results are doubtful; see the notes after them.", "structure": {"free_layer": {"layer_group_in_its_standard_setting": "p2/b11", "cell": {"a": 6.926, "b": 12.362, "gamma": 90.0}, "columns": ["element", "x", "y", "height_Å", "moment_within_its_sphere_μB"], "atoms": [["Eu", 0.1479, 0.25, 0.0, 6.9], ["Eu", 0.8521, 0.75, 0.0, 6.9], ["Al", 0.2664, 0.9171, -1.368, 0.0], ["Al", 0.7336, 0.4171, -1.368, 0.0], ["Al", 0.2664, 0.5829, 1.368, 0.0], ["Al", 0.7336, 0.0829, 1.368, 0.0], ["Cl", 0.0386, 0.8402, -2.473, -0.01], ["Cl", 0.9614, 0.3402, -2.473, -0.01], ["Cl", 0.2935, 0.0844, -1.913, -0.01], ["Cl", 0.7065, 0.5844, -1.913, -0.01], ["Cl", 0.459, 0.3432, -1.744, -0.01], ["Cl", 0.541, 0.8432, -1.744, -0.01], ["Cl", 0.1862, 0.6016, -0.694, -0.01], ["Cl", 0.8138, 0.1016, -0.694, -0.01], ["Cl", 0.1862, 0.8984, 0.694, -0.01], ["Cl", 0.8138, 0.3984, 0.694, -0.01], ["Cl", 0.459, 0.1568, 1.744, -0.01], ["Cl", 0.541, 0.6568, 1.744, -0.01], ["Cl", 0.2935, 0.4156, 1.913, -0.01], ["Cl", 0.7065, 0.9156, 1.913, -0.01], ["Cl", 0.0386, 0.6598, 2.473, -0.01], ["Cl", 0.9614, 0.1598, 2.473, -0.01]], "relaxed_in": "r²SCAN+rVV10"}, "bulk_crystal": {"cell": {"a": 6.687, "b": 6.927, "c": 12.783, "beta": 92.29}, "sites": [["Eu", "2e", 0, 0.1696, 0.25], ["Al", "4g", 0.1807, 0.2559, 0.9137], ["Cl", "4g", 0.1242, 0.1697, 0.6185], ["Cl", "4g", 0.2645, 0.4924, 0.3278], ["Cl", "4g", 0.2329, 0.327, 0.076], ["Cl", "4g", 0.351, 0.0086, 0.8676]], "relaxed_in": "r²SCAN+rVV10", "starting_structure": "a calculated one from the Materials Project"}}, "values": {"exfoliation_energy_meV_per_Å2": 8.8, "exfoliation_energy_meV_per_atom": 36, "exfoliation_energy_from_a_better_stacking_meV_per_Å2": 9.1, "layer_band_gap_eV": 2.18, "layer_gap_is_direct": null, "layer_least_direct_gap_within_one_spin_eV": 2.19, "layer_least_direct_gap_at": "Γ", "layer_band_gap_hse06_eV": 4.31, "layer_ionisation_energy_eV": 4.4, "layer_electron_affinity_eV": 2.22, "layer_magnetic_order": "ferromagnetic", "layer_net_moment_μB_per_formula_unit": 7.0, "layer_thickness_between_outermost_nuclei_Å": 4.95, "layer_strain_when_freed_percent": {"least": -3.3, "greatest": 0.0}, "layer_spacing_in_the_crystal_Å": 6.68, "shortest_contact_between_layers_Å": 3.67}, "ground_state": {"method": "r²SCAN+rVV10", "program": "our DFT code", "energy_above_hull_meV_per_atom": 0, "magnetic_order": "ferromagnetic", "kind_of_order_is_decided_in_this_method": false}, "notes_on_the_results": {"notes": ["By an estimate from runs of rigid layers, the crystal would gain 0.2 meV/Å² by sliding its layers to another stacking.", "The layer's gap comes out indirect, with its valence top at X and its conduction bottom at Γ, but by under 0.1 eV, too little for the method to settle.", "In HSE06, by our DFT code, at the same positions and without spin–orbit coupling, the layer's gap is 4.31 eV. With divalent europium this gap depends on the code: VASP's is usually about 0.3 eV narrower than our DFT code's. The crystal's gap in HSE06 is 4.00 eV.", "The remaining notes are on the crystal's structure and ground state.", "The magnetic order is undecided, since the lowest states are too close to rank with confidence.", "The gap depends on the order: in r²SCAN+rVV10 and on the same k-points, another state, with opposed spins and no net moment, has a gap that is 0.10 eV wider."]}, "run_times": {"this_property": ["Our DFT code, r²SCAN+rVV10 single point, 12 runs (22 atoms, spin-polarised): from 15 s (32 k-points) to 26 s (8 k-points, cell with vacuum) on 16 vCPUs (AMD EPYC), summing to 3.9 min.", "Our DFT code, r²SCAN+rVV10 relaxation in a fixed cell, 6 runs (22 atoms, 8 k-points, spin-polarised, cell with vacuum): from 31 s to 56 s (both of those: 5 steps) on 16 vCPUs (AMD EPYC), summing to 4.0 min.", "Our DFT code, r²SCAN+rVV10 single point with band energies, 2 runs (22 atoms, 8 k-points, spin-polarised, cell with vacuum): 61 s (bands at 32 k-points) and 80 s (bands at 31 k-points) on 16 vCPUs (AMD EPYC).", "Our DFT code, HSE06 single point (22 atoms, 4 k-points, spin-polarised, cell with vacuum): 45 s on 32 vCPUs (AMD EPYC).", "Our DFT code, HSE06 single point with band energies (22 atoms, 12 k-points, bands at 1 k-point, spin-polarised): 45 s on 16 vCPUs (AMD EPYC).", "Together these used 3.3 vCPU-hours."]}}